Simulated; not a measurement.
{"formula": "GaVO4", "space_group": "Cmcm", "property": "Seebeck coefficient against doping and temperature", "of": {"carriers": "electrons"}, "method": {"name": "Boltzmann equation at a constant relaxation time, on HSE06's bands with spin–orbit coupling, as our own script fitted them to its levels and r²SCAN's", "program": "The DFT code and BoltzTraP2 26.3.1"}, "notes": ["BoltzTraP2 interpolated the bands from 140 k-points that symmetry leaves distinct, and misses further points near the edges by about 1 meV.", "Each mass is that of one parabolic band with as many electrons and the same conductivity or Seebeck coefficient.", "The values without an axis are for grains of all orientations side by side.", "While one sign of carrier conducts, the coefficient depends on how the relaxation time changes with energy, and not on its length. The second set of values has scattering in proportion to the density of states, which in doped crystals missed measurements by more, nearly always falling short, and sometimes had the wrong sign.", "Doping only moves the Fermi level in the static crystal's bands, which is crude at 10²¹ per cm³. Phonon drag and polarons are left out, and whether the crystal can be so doped or so heated isn't calculated.", "The remaining notes are on the crystal's structure and ground state.", "In our tests on thirteen oxides of pentavalent V, the gap in r²SCAN was from 13% narrower than the measured one to 30% wider, and more often wider."], "caution": "Some of these results are doubtful; see the notes after them.", "values": {"net_doping_per_cm3": [1e+18, 1e+19, 1e+20, 1e+21], "seebeck_coefficient_microvolt_per_K": {"300 K": [-742, -543, -348, -181], "600 K": [-848, -650, -452, -258], "900 K": [-879, -680, -482, -284]}, "seebeck_coefficient_with_scattering_by_density_of_states_microvolt_per_K": {"300 K": [-661, -463, -266, -83], "600 K": [-773, -575, -377, -190], "900 K": [-834, -636, -438, -244]}, "seebeck_coefficient_by_axis_microvolt_per_K": {"a": {"300 K": [-838, -640, -443, -259], "600 K": [-894, -696, -497, -297], "900 K": [-902, -704, -505, -304]}, "b": {"300 K": [-743, -545, -351, -187], "600 K": [-853, -655, -457, -264], "900 K": [-886, -688, -489, -291]}, "c": {"300 K": [-708, -510, -313, -135], "600 K": [-804, -605, -408, -215], "900 K": [-844, -646, -447, -250]}}, "conductivity_over_relaxation_time_1e18_per_ohm_m_s": {"300 K": [0.0075, 0.075, 0.74, 6.6], "600 K": [0.0054, 0.053, 0.53, 5.1], "900 K": [0.0042, 0.042, 0.42, 4.1]}, "conductivity_over_relaxation_time_by_axis_1e18_per_ohm_m_s": {"a": {"300 K": [0.0044, 0.044, 0.45, 5.4], "600 K": [0.0057, 0.057, 0.57, 5.8], "900 K": [0.0052, 0.052, 0.52, 5.2]}, "b": {"300 K": [0.0053, 0.052, 0.52, 4.6], "600 K": [0.0039, 0.039, 0.39, 3.7], "900 K": [0.0031, 0.031, 0.31, 3.0]}, "c": {"300 K": [0.013, 0.13, 1.2, 9.8], "600 K": [0.0065, 0.065, 0.64, 5.7], "900 K": [0.0042, 0.042, 0.42, 3.9]}}, "fermi_level_above_the_conduction_band_bottom_eV": {"300 K": [-0.16, -0.1, -0.04, 0.04], "600 K": [-0.39, -0.27, -0.15, -0.02], "900 K": [-0.64, -0.46, -0.28, -0.09]}, "conductivity_mass_in_electron_masses": {"300 K": [3.8, 3.8, 3.8, 4.3], "600 K": [5.3, 5.3, 5.3, 5.5], "900 K": [6.7, 6.7, 6.7, 6.9]}, "seebeck_mass_in_electron_masses": {"300 K": [6.8, 6.8, 6.9, 8.1], "600 K": [7.8, 7.8, 7.8, 7.8], "900 K": [6.6, 6.6, 6.6, 6.4]}, "highest_power_factor_over_relaxation_time_1e10_W_per_m_K2_s": {"300 K": 22, "600 K": 34, "900 K": 33}, "doping_at_that_power_factor_per_cm3": {"300 K": 1e+21, "600 K": 1e+21, "900 K": 1e+21}, "seebeck_coefficient_at_that_power_factor_microvolt_per_K": {"300 K": -181, "600 K": -258, "900 K": -284}, "gap_of_these_bands_eV": 4.76}, "structure": {"cell": {"a": 5.576, "b": 8.194, "c": 6.017}, "sites": [["Ga", "4a", 0, 0, 0], ["V", "4c", 0, 0.3579, 0.25], ["O", "8f", 0, 0.238, 0.0297], ["O", "8g", 0.2338, 0.9794, 0.25]], "relaxed_in": "r²SCAN", "starting_structure": "a calculated one from the Alexandria database"}, "ground_state": {"method": "r²SCAN", "program": "dft", "energy_above_hull_meV_per_atom": 0, "magnetic_order": "none"}, "notes_on_the_results": {"notes": ["The bands are r²SCAN's, corrected by a fit to HSE06's own levels at 43 k-points. Near the edges the fit misses a point that is left out of it by about 4 meV, on average.", "The bands have a gap of 4.76 eV, against a gap of 3.56 eV in r²SCAN with spin–orbit coupling.", "Within 0.3 eV of their bottom, the conduction bands have minima at the zone-boundary point k = (0, 1, 0) (one valley) and at Γ (one valley, 0.28 eV higher). Here k is in the reciprocal axes of the conventional cell. Valleys with a barrier of under 15 meV between them count as one.", "The highest power factor is sought among the dopings of 10¹⁷ to 10²¹ per cm³ that give the coefficient the carriers' own sign, and leave the Fermi level within 0.5 eV of the gap. At 300, 600 and 900 K it is still rising at one of those limits."], "on_the_method": {"known_error": "In our only tests with gaps over 1 eV in r²SCAN, on three oxides and TiCoSb, whose gaps reach 2.2 eV, it fell short of all 14 measured coefficients, typically by a third."}}, "run_times": {"this_property": ["r²SCAN+SOC single point with band energies, 3 runs (12 atoms, 60 k-points): from 7 s (bands at 12 k-points) to 20 s (bands at 112 k-points) on 16 vCPUs (AMD EPYC), summing to 41 s.", "r²SCAN+SOC single point with band energies (12 atoms, 60 k-points, bands at 8 k-points): 15 s on 4 vCPUs (AMD EPYC).", "Gaussian-process model of a hybrid's correction to the bands, 3 runs: 1 s each on 4 vCPUs (AMD EPYC), summing to 3 s.", "HSE06+SOC single point with band energies, 2 runs (12 atoms, 36 k-points, light settings): 73 s (bands at 18 k-points) and 79 s (bands at 13 k-points) on 16 vCPUs (AMD EPYC).", "BoltzTraP2, band interpolation and Boltzmann transport (12 atoms, 13 bands, 140 irreducible k-points): 6 s on 4 vCPUs (AMD EPYC).", "BoltzTraP2, band interpolation and search for valleys (12 atoms, 13 bands, 140 irreducible k-points): 2 s on 4 vCPUs (AMD EPYC).", "Together these used 53 vCPU-minutes."]}}